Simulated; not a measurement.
{"formula": "Gd5In3O", "space_group": "I4/mcm", "property": "surface energy and work function", "of": {"face": "(1 0 1)", "terminations": ["half a plane of In, with Gd at 0.42 Å beneath it as cut", "half a plane of In, with 3 Gd at 0.95 Å beneath it as cut"]}, "method": {"name": "r²SCAN on a slab", "program": "dft", "known_error": "In our r²SCAN tests on four faces of Fe and Ni, work functions were 0.25 to 1.0 eV too low, and Fe's mean surface energy matched measurement; other magnets' are untested."}, "notes": ["The slab was started in the crystal's magnetic order, and no other was tried at the face.", "The surface stress is rough: in our test on one face of a metal, it went from 0.8 to 1.9 N/m with the mesh and the thickness.", "The moments are sizes, for each element's outermost atoms, however deep those lie. Each is within a sphere whose radius is about 0.4 of its atom's shortest bond, so a change in that bond at the face changes the value by that alone.", "The cut leaves half of one plane on each side, and a face that ends in a whole plane can have very different values.", "The cut breaks 17.6 Gd–In (3.21 to 3.61 Å), 11.8 Gd–Gd (3.52 to 3.84 Å), 1.5 Gd–O (2.25 Å) and 0.7 In–In (3.07 Å) bonds per nm², for the two new faces together.", "The slab's two sides differ, so its energy and stress are their means, and any pair of numbers is in the order of the terminations.", "The slab is bare and stoichiometric. A learned potential (PET-OMat, with Tb for Gd) chose its cut and starting positions, from which r²SCAN relaxed it, with its middle held. A reconstruction may have been missed, and no other thickness was tried.", "The remaining notes are on the crystal's structure and ground state.", "r²SCAN can choose the wrong magnetic order in a metal."], "caution": "Some of these results are doubtful; see the notes after them.", "values": {"mean_surface_energy_J_per_m2": 1.1, "work_function_eV": [3.2, 3.27], "mean_tensile_surface_stress_averaged_over_directions_N_per_m": 0.3, "outer_atoms_move_out_from_slab_middle_A": [{"In": -0.07}, {"In": -0.12}], "moment_within_spheres_of_topmost_atoms_μB": [{"Gd": 6.84}, {"Gd": {"least": 6.95, "greatest": 7.43}}], "their_moment_within_spheres_in_the_crystal_μB": [{"Gd": 6.95}, {"Gd": 7.04}]}, "structure": {"cell": {"a": 8.217, "c": 14.377}, "sites": [["Gd", "4c", 0, 0, 0], ["Gd", "16l", 0.1541, 0.6541, 0.155], ["In", "4a", 0, 0, 0.25], ["In", "8h", 0.3677, 0.8677, 0], ["O", "4b", 0, 0.5, 0.25]], "relaxed_in": "r²SCAN", "starting_structure": "a guess, made by putting other elements into another crystal's structure, and relaxing or resizing it with learned potentials", "slab": {"atoms": 72, "thickness_A": 14.3, "surface_cell": {"a": 8.22, "b": 16.56, "gamma": 90.0}}}, "ground_state": {"method": "r²SCAN", "program": "dft", "energy_above_hull_meV_per_atom": 0, "magnetic_order": "antiferromagnetic"}, "notes_on_the_results": {"notes": ["Another cut of this face gives 1.1 J/m², as the mean of its two sides.", "Another cut of this face, which the learned potential puts about as low or lower, wasn't calculated to the end or failed a check.", "The remaining notes are on the crystal's structure and ground state.", "In its magnetic order, a distortion shifts atoms by up to 0.01 Å, which is averaged out in the structure that is given."]}, "run_times": {"this_property": ["The learned potential PET-OMat, first guess at the structure, which DFT may not use (36 atoms): 8 s on 4 vCPUs (AMD EPYC).", "The learned potential PET-OMat, screening and relaxations of candidate slabs, 3 runs (at most 96 atoms): from 31 s (1 face) to 2.0 min (6 faces) on 16 vCPUs, summing to 3.5 min.", "r²SCAN relaxation in a fixed cell, 4 runs (72 atoms, spin-polarised, cell with vacuum): from 9.4 min (10 k-points, 6 steps) to 25 min (15 k-points, 9 steps) on 32 vCPUs (AMD EPYC), summing to 59 min.", "r²SCAN relaxation in a fixed cell, 2 runs (36 atoms, 25 k-points, spin-polarised, cell with vacuum): 2.1 min (4 steps) and 7.8 min (6 steps) on 16 vCPUs (AMD EPYC).", "r²SCAN single point, 4 runs (72 atoms, spin-polarised, cell with vacuum): from 11 min (21 k-points) to 34 min (28 k-points) on 32 vCPUs, summing to 95 min.", "r²SCAN single point, 5 runs (36 atoms, spin-polarised): from 1.9 min (245 k-points) to 8.3 min (49 k-points, cell with vacuum) on 16 vCPUs (AMD EPYC), summing to 22 min.", "Together these used 91 vCPU-hours.", "These runs were for 6 cuts of its faces together."]}}